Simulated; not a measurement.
{"formula": "Er2Mo2C3", "space_group": "C2/m", "property": "Seebeck coefficient against doping and temperature", "of": {"carriers": "electrons"}, "method": {"name": "Boltzmann equation at a constant relaxation time, on r²SCAN's bands with spin–orbit coupling", "program": "VASP 6.6.1 and BoltzTraP2 26.3.1", "known_error": "In our tests on six undoped semimetals at 300 K, it had the wrong sign in four, and missed the measured coefficients by 9 to 177 μV/K. In later tests with our DFT code on ScAs and WSi₂, whose bands overlap by over 1 eV, it had the right signs, and missed their small coefficients by up to 7 μV/K. Our only test on a doped crystal whose bands overlap by over 0.1 eV in r²SCAN was Cu₃SbSe₄, which is really a semiconductor, and there it missed measured coefficients by up to 340 μV/K."}, "notes": ["The bands are VASP's, with its own PAW files, since our DFT code can't give spin–orbit coupling with the PAW files that we made to hold 4f in the core. So their gap without the coupling can differ from the ground state's.", "Each mass is that of one parabolic band with as many electrons and the same conductivity or Seebeck coefficient. Those are of the electrons alone, and count the undoped crystal's own among them.", "The values without an axis are for grains of all orientations side by side. In so low a symmetry the axes are the conductivity's principal ones, which are found anew at each doping and temperature.", "While one sign of carrier conducts, the coefficient depends on how the relaxation time changes with energy, and not on its length. The second set of values has scattering in proportion to the density of states, which in doped crystals missed measurements by more, nearly always falling short, and sometimes had the wrong sign. Among undoped semimetals it had the measured sign in CoSi, NbP, NbAs, TaAs and ScAs, but on r²SCAN's bands not in Fe₂VAl.", "Doping only moves the Fermi level in the static crystal's bands, which is crude at 10²¹ per cm³. Phonon drag and polarons are left out, and whether the crystal can be so doped or so heated isn't calculated.", "The remaining notes are on the crystal's structure and ground state.", "Er is calculated as trivalent, with its 4f electrons held in the core, so their moment and levels are left out. Its PAW file is pslibrary's, regenerated with an added f projector that was set by agreement with VASP."], "caution": "Some of these results are doubtful; see the notes after them.", "structure": {"cell": {"a": 11.602, "b": 3.315, "c": 5.666, "beta": 111.92}, "sites": [["Er", "4i", 0.3894, 0, 0.1738], ["Mo", "4i", 0.1566, 0, 0.3265], ["C", "2a", 0, 0, 0], ["C", "4i", 0.2481, 0, 0.735]], "relaxed_in": "r²SCAN", "starting_structure": "a measured one from the Crystallography Open Database"}, "values": {"net_doping_per_cm3": [1e+18, 1e+19, 1e+20, 1e+21], "seebeck_coefficient_microvolt_per_K": {"300 K": [-10, -10, -11, -12], "600 K": [-15, -15, -15, -18], "900 K": [-15, -15, -16, -19]}, "seebeck_coefficient_with_scattering_by_density_of_states_microvolt_per_K": {"300 K": [4, 4, 5, 10], "600 K": [4, 5, 6, 16], "900 K": [5, 5, 6, 16]}, "seebeck_coefficient_by_axis_microvolt_per_K": {"best conducting": {"300 K": [-2, -2, -3, -8], "600 K": [-2, -2, -3, -8], "900 K": [-2, -2, -2, -6]}, "second": {"300 K": [-12, -12, -13, -12], "600 K": [-19, -19, -19, -20], "900 K": [-20, -20, -20, -22]}, "third": {"300 K": [-25, -25, -26, -22], "600 K": [-37, -37, -37, -35], "900 K": [-39, -39, -40, -39]}}, "conductivity_over_relaxation_time_1e18_per_ohm_m_s": {"300 K": [170, 170, 180, 190], "600 K": [180, 180, 180, 190], "900 K": [180, 180, 180, 190]}, "conductivity_over_relaxation_time_by_axis_1e18_per_ohm_m_s": {"best conducting": {"300 K": [240, 240, 240, 250], "600 K": [250, 250, 250, 260], "900 K": [260, 260, 260, 260]}, "second": {"300 K": [170, 170, 170, 190], "600 K": [170, 170, 180, 190], "900 K": [180, 180, 180, 190]}, "third": {"300 K": [110, 110, 110, 140], "600 K": [110, 110, 110, 130], "900 K": [120, 120, 120, 130]}}, "undoped_seebeck_coefficient_microvolt_per_K": {"300 K": -10, "600 K": -15, "900 K": -15}, "undoped_seebeck_coefficient_with_scattering_by_density_of_states_microvolt_per_K": {"300 K": 4, "600 K": 4, "900 K": 5}, "undoped_seebeck_coefficient_by_axis_microvolt_per_K": {"best conducting": {"300 K": -2, "600 K": -2, "900 K": -2}, "second": {"300 K": -12, "600 K": -19, "900 K": -20}, "third": {"300 K": -25, "600 K": -37, "900 K": -39}}, "undoped_conductivity_over_relaxation_time_1e18_per_ohm_m_s": {"300 K": 170, "600 K": 180, "900 K": 180}, "undoped_conductivity_over_relaxation_time_by_axis_1e18_per_ohm_m_s": {"best conducting": {"300 K": 240, "600 K": 250, "900 K": 260}, "second": {"300 K": 170, "600 K": 170, "900 K": 180}, "third": {"300 K": 110, "600 K": 110, "900 K": 120}}, "undoped_carriers_of_each_sign_per_cm3": {"300 K": 1.7e+21, "600 K": 1.8e+21, "900 K": 2e+21}, "fermi_level_above_the_conduction_band_bottom_eV": {"300 K": [0.53, 0.53, 0.53, 0.59], "600 K": [0.52, 0.52, 0.53, 0.58], "900 K": [0.51, 0.51, 0.52, 0.57]}, "conductivity_mass_in_electron_masses": {"300 K": [0.46, 0.46, 0.47, 0.51], "600 K": [0.49, 0.49, 0.49, 0.55], "900 K": [0.54, 0.54, 0.55, 0.61]}, "seebeck_mass_in_electron_masses": {"300 K": [1.1, 1.1, 1.2, 1.4], "600 K": [1.1, 1.1, 1.1, 1.3], "900 K": [1.1, 1.1, 1.1, 1.2]}, "highest_power_factor_over_relaxation_time_1e10_W_per_m_K2_s": {"300 K": 3.1, "600 K": 6.3, "900 K": 6.7}, "doping_at_that_power_factor_per_cm3": {"300 K": 8e+20, "600 K": 1e+21, "900 K": 1e+21}, "seebeck_coefficient_at_that_power_factor_microvolt_per_K": {"300 K": -13, "600 K": -18, "900 K": -19}, "overlap_of_these_bands_eV": 1.16}, "ground_state": {"method": "r²SCAN", "program": "our DFT code", "energy_above_hull_meV_per_atom": 0, "magnetic_order_without_4f_moments": "none"}, "notes_on_the_results": {"notes": ["The undoped crystal's own electrons and holes change the coefficient by 10 μV/K or more up to 10²⁰ per cm³ at 300 K, up to 10²¹ at 600 K and up to 10²¹ at 900 K, and the second set's often at heavier doping and lower temperature too. Those values hang on the overlap, and on giving electrons and holes the same relaxation time. r²SCAN can close a real gap.", "The bands have an overlap of 1.16 eV, against an overlap of 1.16 eV without spin–orbit coupling. A narrow gap or an overlap can change much with the method, and these results with it. The 4f electrons of Er are held in the core. That leaves out their moments, which would scatter the carriers, and their levels, which may lie in the gap and trap them.", "Within 0.3 eV of their bottom, the conduction bands have minima at the zone-boundary point k = (1, 0, −0.5) (one valley) and at a point near k = (0.57, 0.48, −0.08) (4 valleys, 0.08 eV higher). Here k is in the reciprocal axes of the conventional cell. Valleys with a barrier of under 15 meV between them count as one.", "BoltzTraP2 interpolated the bands from 662 k-points that symmetry leaves distinct, and misses further points in and around the overlap by about 9 meV.", "If the real crystal has a gap, even HSE06 may leave it too narrow or closed, since the structure was relaxed without one, which can move the bonds that set it.", "The undoped values hang on the overlap, and the coefficient above all on the assumption that electrons and holes have the same relaxation time. At 300, 600 and 900 K the two sets disagree even in its sign, so the bands alone don't settle it.", "The highest power factor is sought among the dopings of 10¹⁷ to 10²¹ per cm³ that give the coefficient the carriers' own sign, and leave the Fermi level within 0.5 eV of the overlap. At 600 and 900 K it is still rising at one of those limits. At 300, 600 and 900 K its coefficient is under 100 μV/K in size, so the carriers' own conduction of heat would leave a poor thermoelectric.", "The remaining notes are on the crystal's structure and ground state.", "Learned potentials relaxed some other structures of this formula and put them higher, and DFT didn't calculate them, so one may still be lower."]}, "run_times": {"this_property": ["VASP, r²SCAN single point (7 atoms, 48 k-points, light settings): 53 s on 4 vCPUs (AMD EPYC).", "VASP, r²SCAN single point (7 atoms, 480 k-points): 91 s on 16 vCPUs (Intel Xeon).", "VASP, r²SCAN single point with band energies (7 atoms, 432 k-points, bands at 325 k-points): 4.3 min on 16 vCPUs (AMD EPYC).", "VASP, r²SCAN+SOC single point with band energies, 3 runs (7 atoms, 540 k-points): from 14 min (bands at 121 k-points) to 22 min (bands at 301 k-points) on 32 vCPUs (AMD EPYC), summing to 56 min.", "BoltzTraP2, band interpolation and Boltzmann transport (7 atoms, 14 bands, 662 irreducible k-points): 18 s on 4 vCPUs (AMD EPYC).", "BoltzTraP2, band interpolation and search for valleys (7 atoms, 14 bands, 662 irreducible k-points): 10 s on 4 vCPUs (AMD EPYC).", "Together these used 32 vCPU-hours."]}}